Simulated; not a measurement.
{"formula": "Ni2AuZn4", "space_group": "I4/mmm", "property": "optical response and colour of a metal", "method": {"name": "r²SCAN", "program": "dft", "known_error": "In our tests on 21 metals, its reflectance near 633 nm missed the measured one by 4 percentage points in the median, but by 19 to 28 in copper, TiN and AuAl₂, and in an earlier test by 38 in VN."}, "notes": ["The spectrum is that of independent particles, without local fields or spin–orbit coupling. The free electrons' damping isn't calculated, but taken as 0.1 eV. The transitions between bands are smeared by 0.1 eV, and their lifetimes, which would smooth peaks and dips, are left out.", "A reflectance is a flat surface's at normal incidence, and the colour is that of its mirror reflection in daylight. They and ε are means over polarisations. The film is free-standing and has that mean ε, and the sunlight is AM1.5G. The sphere is far smaller than the wavelength, and a value for a range is a mean over photon energy. The dip is the lowest clear local minimum from 390 to 750 nm, and its place is only rough.", "The lowest plasmon is taken as the first energy at which ε₁ rises through zero with an ε₂ under 2, or under 5 if that zero is sharp. The strongest peak of energy loss can lie far higher. Over 8 eV ε₁ often grazes zero, so the plasmon can be many eV wide, and another zero could have counted. Its energy hasn't been tested against measurement."], "structure": {"cell": {"a": 6.046, "c": 5.474}, "sites": [["Ni", "4c", 0, 0.5, 0], ["Au", "2a", 0, 0, 0], ["Zn", "8f", 0.25, 0.25, 0.25]], "relaxed_in": "r²SCAN", "starting_structure": "a calculated one from the Alexandria database"}, "values": {"unscreened_plasma_energy_of_free_electrons_eV": 5.66, "least_unscreened_plasma_energy_over_polarisations_eV": 4.2, "polarisation_of_plasmon_and_onset": "across c", "lowest_plasmon_eV": 12.31, "interband_onset_eV": null, "reflectance_percent": {"450 nm": 55, "550 nm": 55, "633 nm": 64, "650 nm": 66}, "permittivity_at_633_nm": {"ε1": -8.8, "ε2": 15}, "dip_in_reflectance": {"wavelength_nm": 480, "reflectance_percent": 50}, "interband_ε2": {"0.5 eV": 70, "0.75 eV": 42, "1 eV": 36, "1.25 eV": 20, "1.5 eV": 18, "2 eV": 14, "3 eV": 13, "5 eV": 4.9}, "plasmonic_quality_−ε1/ε2_at_633_nm": 0.61, "colour_CIELAB": {"L*": 80, "a*": 7, "b*": 2, "C*": 7}, "sunlight_absorbed_by_an_opaque_piece_percent": 31, "daylight_through_a_10_nm_film_percent": 31, "width_of_hyperbolic_range_eV": 0.0, "absorption_of_a_small_sphere_in_water_um2_per_um3": {"400 to 700 nm": 18, "700 to 1350 nm": 4.0}, "mean_interband_ε2_from_800_to_2500_nm": 33}, "ground_state": {"method": "r²SCAN", "program": "dft", "energy_above_hull_meV_per_atom": 107, "magnetic_order": "none"}, "notes_on_the_results": {"notes": ["The free electrons' plasma energy is 5.66 eV (6.3 across c and 4.2 along c). The plasmon is given for light polarised across c, where the crystal conducts best. With the transitions between bands, the lowest plasmon lies at 12.31 eV, where that polarisation's ε₁ rises through zero and ε₂, with the free electrons' part, is 1.4.", "Up to 8 eV, the mean ε₂ of the transitions between bands has a local peak of 16 at 2.8 eV. For light polarised across c, the ε₂ of the transitions between bands is already over 1 at 0.3 eV, the lowest energy that is looked at, so no onset is given. A clear window, in which it stays under 1 just above the plasmon, is looked for only where the plasmon lies under 5 eV.", "The absorption of a small sphere of it in water has no strong, clear peak between 0.5 and 5 eV, but rises to 93 μm² per μm³ by 5 eV. The sphere's plasmon needs ε₁ near −3.5 and a small ε₂.", "From 5.22 eV to 5.44 eV, ε₁ is negative for one polarisation and positive for another. But to count as hyperbolic it has to be larger in size than ε₂ in both, and no such range is 0.05 eV wide. Within that stretch it comes nearest at 5.32 eV, where ε is −1.7 + 5.3i across c and 0.32 + 4.7i along c."]}, "run_times": {"this_property": ["r²SCAN single point with independent-particle optics (7 atoms, 576 k-points, 288-point k-mesh for the optics, 96 bands, k·p interpolation between the k-points): 82 s on 4 vCPUs (Intel Xeon)."]}}